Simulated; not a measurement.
{"formula": "Mn4O7", "space_group": "P-1", "property": "dielectric response", "method": {"name": "PBEsol+U (U = 3.9 eV on Mn) perturbation theory, at 0 K", "program": "dft", "known_error": "In our tests of PBEsol on magnetic insulators, nearly all with a U, the electronic permittivity was typically 17% above the measured one (17 crystals, whose mean errors ran from 5 to 40%), and the static one typically 15% off, mostly too high, and at worst by about 43% (19, many measured at room temperature)."}, "notes": ["The remaining notes are on the crystal's structure and ground state.", "In our tests on oxides, the gap in r²SCAN with a U missed measured ones by 0.5 eV on average, and was about as often too wide as too narrow.", "r²SCAN+U can choose the wrong magnetic order, or give one to a crystal that really has none."], "caution": "The crystal's structure or ground state is in some doubt; see the notes after the results.", "structure": {"cell": {"a": 5.331, "b": 6.894, "c": 7.22, "alpha": 61.42, "beta": 72.04, "gamma": 75.95}, "sites": [["Mn", "2i", 0.1606, 0.0947, 0.2698], ["Mn", "2i", 0.1999, 0.0922, 0.7653], ["Mn", "2i", 0.2818, 0.6308, 0.5871], ["Mn", "2i", 0.2904, 0.6316, 0.0852], ["O", "2i", 0.0052, 0.1694, 0.0324], ["O", "2i", 0.0805, 0.378, 0.2658], ["O", "2i", 0.1572, 0.7898, 0.3078], ["O", "2i", 0.2193, 0.9335, 0.5579], ["O", "2i", 0.3588, 0.3517, 0.5786], ["O", "2i", 0.3959, 0.5304, 0.8415], ["O", "2i", 0.4884, 0.8945, 0.8737]], "relaxed_in": "r²SCAN+U (U = 1.7 eV on Mn)", "starting_structure": "a calculated one from the Open Quantum Materials Database"}, "values": {"static_permittivity": null, "electronic_permittivity": null, "ionic_permittivity": null, "refractive_index": null, "principal_refractive_indices": null, "birefringence": null, "reflectance_below_the_gap": null, "electronic_polarisability_Å3_per_formula_unit": null, "static_permittivity_tensor": null, "electronic_permittivity_tensor": null, "born_charges_e": null, "infrared_active_frequencies_cm-1": null, "permittivity_that_each_adds": null, "other_optical_frequencies_cm-1": null, "highest_polar_longitudinal_frequency_cm-1": null}, "ground_state": {"method": "r²SCAN+U", "program": "dft", "energy_above_hull_meV_per_atom": 36, "magnetic_order": "ferromagnetic", "kind_of_order_is_decided_in_this_method": false}, "notes_on_the_results": {"notes": ["No permittivity is given. In r²SCAN+U the gap is under 0.3 eV, so the crystal was relaxed again in PBEsol+U, with a U of 3.9 eV on Mn. These results are for that crystal, and the structure that is given is the one from which it began. The new cell is 0.3% larger. In PBEsol+U the crystal has no gap, so it screens a steady field completely.", "The remaining notes are on the crystal's structure and ground state.", "Started from a learned potential's guess instead, DFT relaxes the crystal into another form, with space group P-1 and 10.13 Å³ per atom, which is 16 meV per atom lower.", "Another structure of this formula, one built by analogy with a form of V₄O₇, in space group P-1 too, with much the same sites, lies 14 meV per atom below the crystal."]}, "run_times": {"this_property": ["PBEsol+U single point, 12 runs (22 atoms, spin-polarised): from 21 s (36 k-points, light settings) to 51 s (48 k-points) on 4 vCPUs (Intel Xeon), summing to 7.2 min.", "PBEsol+U single point (22 atoms, 441 k-points, spin-polarised): 1.9 min on 16 vCPUs (Intel Xeon).", "PBEsol+U search for the lowest filling of the orbitals, 2 runs (22 atoms, 12 k-points, spin-polarised, light settings): 15 to 29 s each on 4 vCPUs (Intel Xeon).", "PBEsol+U relaxation (22 atoms, 175 k-points, spin-polarised, 11 steps): 2.3 min on 16 vCPUs (Intel Xeon).", "PBEsol+U single point with band energies, 3 runs (22 atoms, 441 k-points, spin-polarised): from 79 s (bands at 267 k-points) to 2.0 min (bands at 268 k-points) on 16 vCPUs (Intel Xeon), summing to 4.8 min.", "Together these used 2.9 vCPU-hours."]}}